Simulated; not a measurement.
{"formula": "RbMnMo2O8", "space_group": "C2/m", "property": "relaxed structure and formation energy", "method": {"name": "r²SCAN+U (U = 1.7 eV on Mn and 2.7 eV on Mo)", "program": "dft", "known_error": "On oxides and halides with a U in our tests, it missed measured formation enthalpies by 0.03 eV per atom and volumes by 1% on average. Its competing phases and elements may have used any of our builds. Put on one zero, their energies agreed within 0.13 meV per atom in nine of ten, but about one magnetic run in fifty ended in another state."}, "notes": ["A learned potential took the relaxation's first steps, and DFT finished it. No distortion of lower symmetry was looked for, except any that an order of spins or orbitals brings, so the crystal may be unstable against one.", "The hull is built from a list of measured and predicted phases of these elements, in the same method. Most of those were relaxed by a learned potential and then loosely by DFT, which in a few left the potential's cell as it was.", "The energies of the metals with a U, and of O₂, F₂ and Cl₂, each have a shift that is fitted to measured formation enthalpies.", "A label such as O1 counts that element's sites, in the structure's order.", "The formation energy is relative to bcc Rb, Mn's fitted energy, Mo's fitted energy and O₂'s fitted energy.", "Our list of phases has no other structure of this formula, so none was compared.", "Its gap is called direct or indirect in the zone of the magnetic cell, which is twice as large as the crystal's primitive cell and folds its bands.", "In our tests on oxides, the gap in r²SCAN with a U missed measured ones by 0.5 eV on average, and was about as often too wide as too narrow.", "r²SCAN+U can choose the wrong magnetic order, or give one to a crystal that really has none.", "With a U, an order of the d orbitals can distort a crystal far more than it really does."], "caution": "Some of these results are doubtful; see the notes after them.", "structure": {"cell": {"a": 10.051, "b": 5.633, "c": 7.466, "beta": 93.1}, "sites": [["Rb", "2a", 0, 0, 0], ["Mn", "2c", 0, 0, 0.5], ["Mo", "4i", 0.3401, 0, 0.2679], ["O", "4i", 0.1787, 0, 0.3441], ["O", "4i", 0.33, 0, 0.0369], ["O", "8j", 0.0709, 0.2372, 0.6603]], "relaxed_in": "r²SCAN+U (U = 1.7 eV on Mn and 2.7 eV on Mo)", "before_relaxation": {"source": "a calculated one from the Alexandria database", "space_group": "P-3m1", "cell": {"a": 5.799, "c": 7.742}, "sites": [["Rb", "1a", 0, 0, 0], ["Mn", "1b", 0, 0, 0.5], ["Mo", "2d", "1/3", "2/3", 0.2743], ["O", "2d", "1/3", "2/3", 0.0482], ["O", "6i", 0.1611, 0.8389, 0.3432]]}}, "values": {"formation_energy_eV_per_atom": -2.039, "energy_above_hull_meV_per_atom": 8, "band_gap_eV": 1.92, "gap_is_direct": true, "least_direct_gap_eV": 1.92, "density_g_per_cm3": 3.62, "volume_Å3_per_atom": 17.59, "magnetic_order": "antiferromagnetic", "kind_of_order_is_decided_in_this_method": true, "net_moment_μB_per_formula_unit": 0.0, "dimensions_of_bonding": 3, "is_polar": false, "nearest_neighbours_Å": {"Mo–O": 1.72, "Mn–O": 1.91, "Rb–O": 2.99}, "neighbours": {"Rb": "12 O (4 at 2.99, 2 at 3.05 and 6 at 3.31 Å)", "Mn": "6 O (4 at 1.91 and 2 at 2.19 Å) [MnO₆ octahedron, uneven bonds]", "Mo": "4 O (1 at 1.72, 1 at 1.75 and 2 at 1.80 Å) [MoO₄ tetrahedron]", "O1": "1 Mo at 1.75 Å, 1 Mn at 2.19 Å (Mo–O–Mn 167°) and 1 Rb at 3.05 Å", "O2": "1 Mo at 1.72 Å and 3 Rb at 3.31 Å", "O3": "1 Mo at 1.80 Å, 1 Mn at 1.91 Å (Mo–O–Mn 158°) and 1 Rb at 2.99 Å"}, "shortest_distances_of_other_pairs_Å": {"Mn–Mo": 3.64, "Rb–Mn": 3.73, "Rb–Mo": 3.86}, "lowest_mixture_of_other_formulas": [{"formula": "Rb2Mo3O10", "space_group": "C2/c", "share_of_atoms": 0.568, "formation_energy_eV_per_atom": -2.081, "structure_is_from": "the Materials Project"}, {"formula": "MnMoO4", "space_group": "P2/c", "share_of_atoms": 0.227, "formation_energy_eV_per_atom": -2.067, "structure_is_from": "the Materials Project"}, {"formula": "RbMn6O12", "space_group": "P-1", "share_of_atoms": 0.144, "formation_energy_eV_per_atom": -1.944, "structure_is_from": "the Materials Project"}, {"formula": "MoO3", "space_group": "P2_1/c", "share_of_atoms": 0.061, "formation_energy_eV_per_atom": -1.901, "structure_is_from": "the Materials Project"}], "energy_above_that_mixture_meV_per_atom": 8}, "notes_on_the_results": {"notes": ["The crystal's relaxation began in space group P-3m1 with 12 atoms in the primitive cell, and didn't keep that symmetry.", "Through its 6 O, Mn shares corners with 6 Mo. Through its 4 O, Mo shares corners with 3 Mn. That count leaves out Rb.", "The MnMoO₄ in the mixture lies 17 meV per atom below a measured form, which is in space group C2/m (COD 1527061).", "The MoO₃ in the mixture lies 29 meV per atom below a measured form, which is in space group Pnma (COD 9014987).", "Occupations of the d shells' natural orbitals, out of 1 for each spin, with U = 1.7 eV on Mn and 2.7 eV on Mo: Mn, majority 0.99 × 3, 0.97, 0.40 and minority 0.24, 0.13, 0.09, 0.07, 0.06; Mo, 0.41 × 3, 0.39, 0.38 in both spins.", "The electrons with a U may settle in several states, and this is the lowest that a search found in this cell. The orbitals with a U have less symmetry than the starting structure, and the atoms were free to follow."]}, "run_times": {"relaxation_and_ground_state": ["The learned potential PET-OMat, first guess at the structure, which DFT may not use (12 atoms): 8 s on 4 vCPUs (AMD EPYC).", "r²SCAN+U single point (12 atoms, 48 k-points, spin-polarised): 25 s on 4 vCPUs (Intel Xeon).", "r²SCAN+U search for the lowest filling of the orbitals, 3 runs (spin-polarised, light settings): from 15 s (24 atoms, 8 k-points) to 2.6 min (12 atoms, 18 k-points) on 4 vCPUs (Intel Xeon), summing to 4.3 min.", "r²SCAN+U single point, 15 runs (spin-polarised): from 8 s (12 atoms, 36 k-points, light settings) to 26 s (24 atoms, 24 k-points, light settings) on 4 vCPUs (Intel Xeon), summing to 4.3 min.", "r²SCAN+U single point, 6 runs (spin-polarised): from 11 s (12 atoms, 200 k-points) to 97 s (24 atoms, 120 k-points) on 16 vCPUs (Intel Xeon), summing to 3.1 min.", "r²SCAN+U relaxation, 2 runs (12 atoms, spin-polarised): 20 s (48 k-points, 9 steps) and 28 s (100 k-points, 10 steps) on 16 vCPUs (Intel Xeon).", "r²SCAN+U single point with band energies, 2 runs (24 atoms, 120 k-points, spin-polarised): 61 s (bands at 46 k-points) and 77 s (bands at 125 k-points) on 16 vCPUs.", "Together these used 2.3 vCPU-hours."]}}